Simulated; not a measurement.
{"formula": "Ca3Sb2Te2S4", "space_group": "R-3m", "property": "relaxed structure and formation energy", "method": {"name": "r²SCAN+rVV10", "program": "dft", "known_error": "On layered crystals in our tests, it missed measured formation enthalpies by 0.08 eV per atom and volumes by 1.9% on average. Its competing phases and elements may have used any of our builds. Put on one zero, their energies agreed within 0.13 meV per atom in nine of ten, but about one magnetic run in fifty ended in another state."}, "notes": ["The values with spin–orbit coupling rest on a further run, with no atom moved. All the others leave it out.", "The hull is built from a list of measured and predicted phases of these elements, in the same method. Most of those were relaxed by a learned potential and then loosely by DFT, which in a few left the potential's cell as it was.", "A label such as Ca1 counts that element's sites, in the structure's order.", "The formation energy is relative to fcc Ca, rhombohedral Sb, trigonal Te and orthorhombic S₈.", "Our list of phases has no other structure of this formula, so none was compared.", "The gap in r²SCAN+rVV10 is typically 20 to 30% too narrow, by our tests.", "With spin–orbit coupling a gap in r²SCAN+rVV10 is usually too narrow, so it needn't be nearer the real one than the gap without."], "caution": "Some of these results are doubtful; see the notes after them.", "structure": {"cell": {"a": 4.083, "c": 60.004}, "sites": [["Ca", "3a", 0, 0, 0], ["Ca", "6c", 0, 0, 0.2794], ["Sb", "6c", 0, 0, 0.4433], ["Te", "6c", 0, 0, 0.1939], ["S", "6c", 0, 0, 0.0804], ["S", "6c", 0, 0, 0.3603]], "relaxed_in": "r²SCAN+rVV10", "before_relaxation": {"source": "a calculated one, made by putting other elements into a structure from the Materials Project or the Crystallography Open Database and relaxing it with the learned potential PET-OMat", "space_group": "R-3m", "cell": {"a": 4.117, "c": 63.547}, "sites": [["Ca", "3a", 0, 0, 0], ["Ca", "6c", 0, 0, 0.282], ["Sb", "6c", 0, 0, 0.438], ["Te", "6c", 0, 0, 0.2008], ["S", "6c", 0, 0, 0.0767], ["S", "6c", 0, 0, 0.3589]]}}, "values": {"formation_energy_eV_per_atom": -1.412, "energy_above_hull_meV_per_atom": 31, "cohesive_energy_eV_per_atom": 4.1, "band_gap_eV": 1.3, "gap_is_direct": true, "least_direct_gap_eV": 1.3, "density_g_per_cm3": 4.3, "volume_Å3_per_atom": 26.25, "magnetic_order": "none", "formation_energy_with_spin_orbit_eV_per_atom": -1.407, "band_gap_with_spin_orbit_eV": 1.01, "least_direct_gap_with_spin_orbit_eV": 1.01, "dimensions_of_bonding": 2, "is_polar": false, "nearest_neighbours_Å": {"Ca–S": 2.84, "Sb–Te": 2.95}, "neighbours": {"Ca1": "6 S at 2.86 Å [CaS₆ octahedron]", "Ca2": "6 S (3 at 2.84 and 3 at 2.86 Å) [CaS₆ octahedron]", "Sb": "3 Te at 2.95 Å and 3 S at 2.95 Å", "Te": "3 Sb at 2.95 Å", "S1": "3 Ca at 2.84 Å and 3 Sb at 2.95 Å", "S2": "6 Ca at 2.86 Å"}, "lowest_mixture_of_other_formulas": [{"formula": "CaS", "space_group": "Fm-3m", "share_of_atoms": 0.545, "formation_energy_eV_per_atom": -2.485, "structure_is_from": "the Materials Project"}, {"formula": "Sb2Te3", "space_group": "R-3m", "share_of_atoms": 0.303, "formation_energy_eV_per_atom": -0.128, "structure_is_from": "the Materials Project"}, {"formula": "Sb2S3", "space_group": "Pnma", "share_of_atoms": 0.151, "formation_energy_eV_per_atom": -0.319, "structure_is_from": "the Materials Project"}], "energy_above_that_mixture_meV_per_atom": 31}, "notes_on_the_results": {"notes": ["DFT reaches this structure both by itself and after a learned potential has taken the relaxation's first steps. No distortion of lower symmetry was looked for, except any that an order of spins or orbitals brings, so the crystal may be unstable against one.", "The crystal's relaxation moved far from the starting structure.", "Through its 6 S, Ca1 shares edges with 12 Ca, and corners with 6 Ca (Ca–S–Ca 180°). Through its 6 S, Ca2 shares edges with 9 Ca and 3 Sb, and corners with 3 Ca (Ca–S–Ca 180°) and 3 Sb. Through its 3 Te and 3 S, Sb shares edges with 3 Ca and 6 Sb, and corners with 3 Ca.", "The strongest bonds, judged by their lengths, form layers, and the shortest contact between those is Te–Te at 4.03 Å.", "No moments survive from a start with parallel spins.", "The band gap is direct, at Γ."]}, "run_times": {"relaxation_and_ground_state": ["r²SCAN+rVV10 single point, 3 runs (11 atoms): from 7 s (25 k-points) to 9 s (49 k-points, spin-polarised) on 4 vCPUs, summing to 24 s.", "r²SCAN+rVV10 relaxation, 4 runs (11 atoms): from 12 s (49 k-points, 7 steps) to 41 s (25 k-points, 5 steps) on 4 vCPUs, summing to 1.8 min.", "r²SCAN+rVV10 single point with band energies, 2 runs (11 atoms, 49 k-points): 10 s (bands at 3 k-points) and 11 s (bands at 28 k-points) on 4 vCPUs (Intel Xeon).", "r²SCAN+rVV10+SOC single point with band energies (11 atoms, 25 k-points, bands at 8 k-points): 11 s on 4 vCPUs (AMD EPYC 9R45).", "r²SCAN+rVV10+SOC single point with band energies (11 atoms, 25 k-points, with a search for the band edges over many further k-points): 8 s on 16 vCPUs (AMD EPYC).", "Together these used 13 vCPU-minutes."]}}